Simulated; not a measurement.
{"formula": "BiCo2GaS6", "space_group": "P2_1/m", "property": "band gap under pressure", "method": {"name": "r²SCAN, from cells of slightly less and more volume with the shape and atoms relaxed, at 0 K", "program": "dft", "known_error": "In our tests of r²SCAN on nine mostly stiff crystals without moments, the gap's dE/d ln V was on average 1.0 eV from the measured one and its dE/dP 7 meV per GPa, though a soft crystal's error per GPa can be many times that."}, "notes": ["The slopes leave out spin–orbit coupling, which can change them.", "The remaining notes are on the crystal's structure and ground state.", "Without spin–orbit coupling, the gap in r²SCAN of a compound of Pb, Bi or Po can be far wider than the real one, as it is in PbTe and Bi₂Te₃."], "caution": "Some of these results are doubtful; see the notes after them.", "structure": {"cell": {"a": 10.392, "b": 3.55, "c": 11.156, "beta": 114.93}, "sites": [["Bi", "2e", 0.0916, 0.25, 0.3599], ["Co", "2e", 0.2511, 0.25, 0.7562], ["Co", "2e", 0.4619, 0.25, 0.3598], ["Ga", "2e", 0.6548, 0.25, 0.9099], ["S", "2e", 0.0622, 0.25, 0.8123], ["S", "2e", 0.2562, 0.25, 0.1592], ["S", "2e", 0.4493, 0.25, 0.7147], ["S", "2e", 0.6269, 0.25, 0.5665], ["S", "2e", 0.6421, 0.25, 0.1064], ["S", "2e", 0.8495, 0.25, 0.3881]], "relaxed_in": "r²SCAN", "starting_structure": "a calculated one from the Open Quantum Materials Database"}, "values": {"gap_slope_with_pressure_meV_per_GPa": -0.9, "gap_slope_with_log_volume_eV": 0.05, "least_direct_gap_slope_with_log_volume_eV": -1.63, "hydrostatic_bulk_modulus_GPa": 59.2}, "ground_state": {"method": "r²SCAN", "program": "dft", "energy_above_hull_meV_per_atom": 63, "band_gap_eV": 0.49, "band_gap_with_spin_orbit_eV": 0.45, "magnetic_order": "none"}, "notes_on_the_results": {"notes": ["With 2% less and more volume (steps of 0.02 in ln V), and the shape and atoms relaxed, the pressure changes by +1.25 and −1.11 GPa, which is a bulk modulus of 59.2 GPa. Each 1% of volume changes a by 0.45%, b by 0.18% and c by 0.28%, and the angles too.", "The r²SCAN gap changes by −3 meV when squeezed and by −1 meV when stretched, so dE/d ln V is 0.05 eV and dE/dP is −0.9 meV per GPa. The two sides differ, so that slope is rough.", "The least direct gap changes by +31 meV when squeezed and by −34 meV when stretched, so its dE/d ln V is −1.63 eV and its dE/dP is 27.5 meV per GPa.", "A slope of under 1 eV in the volume is within the method's error, so even its sign is unsure."]}, "run_times": {"this_property": ["r²SCAN relaxation in a fixed cell, 7 runs (20 atoms, 120 k-points): from 11 s (1 step) to 75 s (5 steps) on 16 vCPUs, summing to 4.4 min.", "r²SCAN single point with band energies, 3 runs (20 atoms, 70 k-points): from 19 s to 30 s (both of those: bands at 45 k-points) on 16 vCPUs (Intel Xeon), summing to 72 s.", "Together these used 90 vCPU-minutes."]}}